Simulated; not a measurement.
{"formula": "SrP2", "space_group": "P2_1/c", "property": "electronic permittivity and Born charges", "method": {"name": "HSE06 perturbation theory, with the ions held, on the structure from r²SCAN", "program": "dft", "known_error": "In our tests of HSE06 on 19 crystals without moments, the electronic permittivity was typically 2% from the measured one, and at worst 35% too low."}, "notes": ["Those differ slightly, which adds to the error of any difference between the runs, and can by itself fail a check.", "The structure's stability wasn't tested in HSE06."], "caution": "Some of these results are doubtful; see the notes after them.", "values": {"electronic_permittivity": null, "refractive_index": null, "principal_refractive_indices": null, "birefringence": null, "reflectance_below_the_gap": null, "electronic_polarisability_Å3_per_formula_unit": null, "electronic_permittivity_tensor": null, "born_charges_e": null}, "structure": {"cell": {"a": 6.152, "b": 11.947, "c": 7.499, "beta": 126.8}, "sites": [["Sr", "2a", 0, 0, 0], ["Sr", "4e", 0.2907, 0.1667, 0.6869], ["P", "4e", 0.1609, 0.6932, 0.3326], ["P", "4e", 0.2912, 0.6319, 0.9345], ["P", "4e", 0.4309, 0.6017, 0.2831]], "relaxed_in": "r²SCAN", "starting_structure": "a calculated one from the Materials Project"}, "ground_state": {"method": "r²SCAN", "program": "dft", "energy_above_hull_meV_per_atom": 0, "magnetic_order": "none"}, "notes_on_the_results": {"notes": ["The numbers that follow are only as calculated, and are too unsure to count as results. The response to a field didn't converge with the k-points of our usual mesh, and a run on a finer one gave no result.", "Electronic permittivity ε∞, with the ions held: 7.40 along b, and from 6.60 to 8.86 in the plane of a and c, with a mean of 7.62. Well below the gap and above the vibrations, the mean gives a refractive index of 2.760, and the birefringence is 0.407.", "Born charges in e, as means over directions: Sr1 +2.85 (principal values +2.52, +2.89 and +3.13), Sr2 +2.50 (principal values +2.05, +2.51 and +2.94), P1 −1.25 (principal values −1.81, −1.28 and −0.66), P2 −1.34 (principal values −1.75, −1.51 and −0.76), P3 −1.33 (principal values −1.58, −1.47 and −0.95).", "Where the gap without exact exchange is narrow or closed, as it is here, HSE06's electronic permittivity can be far off.", "The remaining notes are on the crystal's structure and ground state.", "At its size, the gap in r²SCAN is typically 20 to 40% too narrow, by our tests, and can be under half the real one."]}, "run_times": {"this_property": ["HSE06 single point (18 atoms, 18 k-points): 21 s on 16 vCPUs (AMD EPYC).", "HSE06 DFPT permittivity and Born charges with their ground state (18 atoms, 18 k-points): 18 min on 32 vCPUs (AMD EPYC).", "r²SCAN DFPT permittivity and Born charges with their ground state (18 atoms, 18 k-points): 56 s on 16 vCPUs (AMD EPYC).", "r²SCAN DFPT permittivity and Born charges with their ground state (18 atoms, 60 k-points, further k-points of its own for the field's response): 93 s on 16 vCPUs (AMD EPYC).", "HSE06 DFPT permittivity and Born charges with their ground state, unfinished (18 atoms, 80 k-points): 10 h on 32 vCPUs (AMD EPYC).", "Together these used 331 vCPU-hours."]}}